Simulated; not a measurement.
{"formula": "YSc2HfP4", "space_group": "P2/m", "property": "Bader charges", "method": {"name": "r²SCAN, with Bader's analysis of the density", "program": "our DFT code", "known_error": "In our tests on over 100 crystals, our DFT code's and VASP's mean charges of an element differed by 0.01 e in the median, and by about 0.3 e at most, in perchlorates, where our DFT code's match a calculation with all the electrons."}, "notes": ["A Bader charge is not an oxidation state: in a salt it's usually smaller, and in an alloy it also counts how the atoms share the space.", "Our own script averages the atoms' charges, and gives any maximum of the density on a bond between two like atoms of a non-metal or metalloid to those atoms.", "Electrons between the atoms, as in an electride, count as an atom's unless the density has a maximum there.", "The values leave out spin–orbit coupling."], "values": {"mean_charges_e": {"Y": 1.79, "Sc": 1.69, "Hf": 1.92, "P": -1.77}, "mean_basin_volumes_Å3": {"Y": 14.1, "Sc": 10.7, "Hf": 13.7, "P": 26.6}}, "structure": {"cell": {"a": 6.567, "b": 3.801, "c": 6.601, "beta": 109.36}, "sites": [["Y", "1a", 0, 0, 0], ["Sc", "1e", 0.5, 0.5, 0], ["Sc", "1g", 0.5, 0, 0.5], ["Hf", "1f", 0, 0.5, 0.5], ["P", "2m", 0.2517, 0, 0.7411], ["P", "2n", 0.2585, 0.5, 0.2628]], "relaxed_in": "r²SCAN", "starting_structure": "a calculated one from the Alexandria database"}, "ground_state": {"method": "r²SCAN", "program": "our DFT code", "energy_above_hull_meV_per_atom": 26, "magnetic_order": "none"}, "run_times": {"this_property": ["Our DFT code, r²SCAN single point with Bader charges (8 atoms, 616 k-points): 15 s on 16 vCPUs (Intel Xeon)."]}}